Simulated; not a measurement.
{"formula": "PuPd5", "space_group": "Cmmm", "property": "magnetic ground state among collinear orders", "method": {"name": "r²SCAN", "program": "dft", "known_error": "On compounds of Ce, Yb and the actinides in our tests, it told rightly whether a magnet has a net moment or is an antiferromagnet in 29 of 41, and gave moments to 30 of 43 that have no magnetic order."}, "notes": ["The moments are spins alone, and a site's is that within a sphere whose radius is about 0.4 of its atom's shortest bond.", "A label such as Pd1 counts that element's sites, in the structure's order.", "The values with spin–orbit coupling rest on a further run, with no atom moved and the spins started along c. All the others leave it out. A small change in an actinide's spin doesn't show that the coupling matters little.", "The polarisation is averaged over about 0.1 eV.", "A partly filled 5f shell has several states in r²SCAN, and a calculation can end in one that is up to 0.1 eV per atom above the lowest, with another gap and another ranking of the magnetic orders. In our tests, r²SCAN's volumes for metals with moments on plutonium ran from 6% too small to 10% too large.", "The moments on plutonium are the spins alone, without the orbital moment, which opposes the spin and is usually as large or larger. The real moments on plutonium, and their order, may be quite different, and in many such metals they vanish. With five 5f electrons plutonium's real moment is about 1 μB at most, and with six it is zero, so a larger spin here doesn't mean a larger real moment.", "DFT can miss strong correlation in the 5f bands of plutonium, so the real states at the Fermi level may be quite different.", "r²SCAN can give a metal moments that are too large, or that the real one lacks, and can choose the wrong order."], "caution": "Some of these results are doubtful; see the notes after them.", "values": {"magnetic_order": "ferromagnetic", "kind_of_order_is_decided_in_this_method": false, "net_moment_μB_per_formula_unit": 4.28, "magnetisation_T": 0.5, "site_moments_μB": {"Pu": 4.25, "Pd1": -0.05, "Pd2": -0.05, "Pd3": -0.05}, "spin_polarisation_at_fermi_level_percent": 67, "with_spin_orbit": {"sizes_of_spin_moments_μB": {"Pu": 3.98}, "net_spin_moment_μB_per_formula_unit": 4.04}, "without_it_on_the_same_k_points": {"sizes_of_spin_moments_μB": {"Pu": 4.24}, "net_spin_moment_μB_per_formula_unit": 4.23}, "list_of_orders_from_another_structure_or_filling": [{"order": "spins opposed in all of the Pu–Pu pairs at 4.10 Å, none at 4.12 Å and none at 6.25 Å", "energy_meV_per_magnetic_atom": -1.5}, {"order": "parallel spins", "energy_meV_per_magnetic_atom": 0}, {"order": "spins opposed in none of the Pu–Pu pairs at 4.10 Å, none at 4.12 Å and all at 6.25 Å", "energy_meV_per_magnetic_atom": 2.8}, {"order": "spins opposed in half of the Pu–Pu pairs at 4.10 Å, none at 4.12 Å and half at 6.25 Å", "energy_meV_per_magnetic_atom": 3.6}]}, "structure": {"cell": {"a": 4.127, "b": 11.792, "c": 4.1}, "sites": [["Pu", "2a", 0, 0, 0], ["Pd", "2c", 0.5, 0, 0.5], ["Pd", "4i", 0, 0.332, 0], ["Pd", "4j", 0, 0.1688, 0.5]], "relaxed_in": "r²SCAN", "starting_structure": "a calculated one from the Alexandria database"}, "ground_state": {"method": "r²SCAN", "program": "dft", "energy_above_hull_meV_per_atom": 0}, "notes_on_the_results": {"notes": ["By their coarse meshes of k-points, the list's energies can be several meV off.", "The runs in the list of orders had another structure, spin state or filling of the orbitals than the ground state, so their energies don't measure the coupling of its spins.", "This is the lowest state found from eight collinear starts. The list's distances and energies, per Pu, are from rougher runs with fewer k-points, on the structure relaxed from parallel spins. With the two compared states relaxed and with the full k-points, the best other state lies 222 meV per Pu higher. The list leaves out further states, from +6.0 up.", "Spin–orbit coupling takes the ground state's density of states at the Fermi level from 0.63 to 0.42 per eV per atom. So large a change may come from a sharp peak, and is then unreliable.", "Its orders lie further apart than couplings of spins could put them, mostly by their fillings of the 5f orbitals, so the order is in doubt."]}}